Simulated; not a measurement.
{"formula": "Sb2Se3", "space_group": "Pnma", "property": "point defect", "of": {"defect": "Zn on Sb's site", "site": ["Sb", "4c", 0.0302, 0.25, 0.1709]}, "method": {"name": "r²SCAN+rVV10 supercell at one k-point, searched from several starting structures in PBEsol, corrected for its size, and set against HSE06's band edges, with the energies of the states that are stable or nearly so from a larger supercell of 120 atoms", "program": "VASP 6.6.1, with our DFT code for the band edges and the permittivity, and pydefect 0.10.1 for the correction", "known_error": "Twenty-four acceptors' levels were 0.26 eV from measured ones on average, and mostly too deep; formation energies were 0.5 eV off for Schottky and Frenkel pairs, nearly all in halides, and a like calculation of neutral oxygen vacancies was 0.8 eV off; those tests had no larger supercell, with which 21 acceptors' error fell from 0.22 to 0.16 eV."}, "notes": ["This Zn has no valence electron left to give once the defect's charge is −1, so at +1 the further holes are on the host's atoms. Only the nearest neighbours are listed, so longer bonds may be left out. An element's sites are numbered in the order in which the structure lists them.", "The remaining notes are on the crystal's structure and ground state.", "Without spin–orbit coupling, a narrow gap in r²SCAN+rVV10 of a compound of Sb, Te, Hg or Tl can be too wide as well as too narrow."], "values": {"host_band_gap_eV": 1.41, "stable_charges": [1, -1], "transition_levels": [{"charges": "+1/-1", "above_valence_band_eV": 0.32, "below_conduction_band_eV": 1.09}], "formation_energy_with_fermi_level_at_valence_band_top_eV": {"+1": 0.71, "-1": 1.34}, "formation_energy_with_fermi_level_in_mid_gap_eV": 0.63, "growth_for_these_energies": {"favours_the_defect": "most", "chemical_potentials_from_elements_at_0_K_eV": {"Zn": -1.65, "Sb": -0.71}, "in_equilibrium_with": ["solid SbSe₂ (structure by analogy)", "solid ZnSe from the Materials Project"]}}, "structure": {"cell": {"a": 12.011, "b": 3.989, "c": 11.603}, "sites": [["Sb", "4c", 0.0302, 0.25, 0.1709], ["Sb", "4c", 0.3552, 0.25, 0.9615], ["Se", "4c", 0.0531, 0.25, 0.6287], ["Se", "4c", 0.2104, 0.25, 0.306], ["Se", "4c", 0.3721, 0.25, 0.5542]], "relaxed_in": "r²SCAN+rVV10", "starting_structure": "a measured one from the Crystallography Open Database"}, "ground_state": {"method": "r²SCAN+rVV10", "program": "our DFT code", "energy_above_hull_meV_per_atom": 0, "magnetic_order": "none"}, "notes_on_the_results": {"notes": ["Charges from +1 to −1 were calculated, in a supercell of 60 atoms whose images lie 11.6 Å apart. There, at one mean-value k-point, away from Γ, VASP relaxed 40 defect structures with PBEsol, and then, with r²SCAN+rVV10, the best at each charge that the defect held. A relaxation stops, often at its first step in the second functional, once it is predicted to gain under 4 meV more in the first or 8 meV in the second, and that gain is counted. One that runs out of steps may have up to 50 meV left. The size correction (after Kumagai and Oba) uses a static permittivity of 13 to 111 by axis. Each of two sites of Sb had its own search through the charges. The numbers here are for the site Sb1, on which the defect costs least in r²SCAN+rVV10, to within 0.05 eV, at a charge of +1.", "Aligned by the mean electrostatic potential, HSE06's valence-band top lies 0.17 eV below r²SCAN+rVV10's, and its conduction-band bottom 0.15 eV above r²SCAN+rVV10's, whose gap is 1.08 eV with the supercell's settings. These values leave out spin–orbit coupling, which narrows the ground state's gap by 0.08 eV. Unless it is said below, a deep level stays put while those edges move, so its depth changes by that edge's shift.", "With r²SCAN+rVV10, VASP also relaxed the states that are stable or nearly so in a larger supercell, of 120 atoms whose images lie 16.7 Å apart, and corrected them likewise. That changed their energies by −0.03 eV at +1, +0.02 eV at 0 and 0.00 eV at −1. The results include those changes, while the structures and any other state's energy are the first cell's. Counting from the valence-band top, the first cell alone gave (+1/−1) at 0.30 eV.", "The level (+1/−1) takes more than one electron at once (negative U), and there the charge 0 lies 0.31 eV higher by a hydrogen-like estimate.", "At a charge of −1, it has 4 Se at 2.47 to 2.60 Å, where Sb had 6 Se at 2.67 to 3.23 Å (of which 2 Se are now 4.04 Å away), and lies 0.9 Å off the site. At a charge of +1, it has 4 Se at 2.40 to 2.51 Å, where Sb had 6 Se at 2.67 to 3.23 Å (of which 2 Se are now 3.65 to 3.69 Å away), and lies 0.8 Å off the site, and one Se atom has moved 1.4 Å towards the defect's site, and two Se have formed a bond of 2.38 Å.", "The levels on the other site are only for information, and are from r²SCAN+rVV10's energies in the first supercell, counted from HSE06's valence-band top. On Sb2 it costs 0.06 eV more in mid-gap, and has (+1/−1) at 0.30 eV.", "With the Fermi level less than 0.07 eV below the conduction-band bottom its energy is below zero, so it would form until it had pushed the Fermi level back.", "The functionals r²SCAN+rVV10, HSE06 and DD-RSH-CAM agree that this defect can turn positive (a donor level) or negative (an acceptor level), and that it is stable at a charge of +1 and −1. A level counts here however deep it is, and needn't dope the crystal. The one level that can be compared is (+1/−1): r²SCAN+rVV10, HSE06 and DD-RSH-CAM put it 23%, 32% and 33% of the way up their gaps, and differ by 10% of the gap. These results aren't independent: each hybrid starts from r²SCAN+rVV10's structures and spins and tries no other charge, and r²SCAN+rVV10 takes HSE06's band edges.", "Across a series of dopants on Sb's site in this crystal, r²SCAN+rVV10, HSE06 and DD-RSH-CAM mostly agree on the trend of the levels that all three give as values. Among 8 dopants, 13 pairs of those levels have the same charges and lie at least 5% of the gap apart in some functional, and all three put 12 of these pairs in the same order. That leaves out any level that one of them doesn't settle, on which they may agree less. On whether a dopant can turn positive, negative, both or neither anywhere in the gap, they agree for 10 of the 10 whose stable charges all three give."]}, "run_times": {"this_property": ["Our DFT code, r²SCAN single point (20 atoms, 20 k-points): 16 s on 4 vCPUs (AMD EPYC).", "Our DFT code, r²SCAN single point (20 atoms, 84 k-points): 13 s on 16 vCPUs (AMD EPYC).", "Our DFT code, r²SCAN single point with band energies, 3 runs (20 atoms, 20 k-points): from 10 s (bands at 41 k-points) to 18 s (bands at 59 k-points) on 16 vCPUs (AMD EPYC), summing to 44 s.", "Our DFT code, r²SCAN single point with band energies (20 atoms, 32 k-points, bands at 4 k-points): 24 s on 4 vCPUs (AMD EPYC).", "Our DFT code, HSE06 single point with band energies (20 atoms, 32 k-points, bands at 4 k-points): 4.3 min on 32 vCPUs (AMD EPYC).", "Our DFT code, r²SCAN DFPT Γ-point phonons, permittivity and Born charges with their ground state (20 atoms, 40 k-points, 240-point k-mesh for the density and further k-points of its own for the field's response): 8.1 min on 16 vCPUs (AMD EPYC).", "Our DFT code, r²SCAN DFPT Γ-point phonons with their ground state (20 atoms, 162 k-points): 3.9 min on 16 vCPUs (AMD EPYC).", "pydefect, finite-size charge corrections, 37 runs: 2 to 4 s each on 4 vCPUs, summing to 1.9 min.", "Its runs, timed or not, include those on the perfect crystal, and any on an element, but not those behind its hull of competing phases."]}}